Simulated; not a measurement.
{"formula": "Fe2RhAl3", "space_group": "P4/mmm", "property": "Bader charges", "method": {"name": "r²SCAN, with Bader's analysis of the density", "program": "our DFT code", "known_error": "In our tests on over 100 crystals, our DFT code's and VASP's mean charges of an element differed by 0.01 e in the median, and by about 0.3 e at most, in perchlorates, where our DFT code's match a calculation with all the electrons."}, "notes": ["Sites are numbered by element in the order of the structure's list, and are given only where an element's atoms differ by 0.05 e or more.", "A Bader charge is not an oxidation state: in a salt it's usually smaller, and in an alloy it also counts how the atoms share the space.", "Our own script averages the atoms' charges, and gives any maximum of the density on a bond between two like atoms of a non-metal or metalloid to those atoms.", "Electrons between the atoms, as in an electride, count as an atom's unless the density has a maximum there.", "The remaining notes are on the crystal's structure and ground state.", "r²SCAN puts the magnetic metals Cr, Fe and Co too low in energy beside many of their compounds, so one that has been made can seem unstable, most of all where that element is among its competing phases.", "r²SCAN can give a metal moments that are too large, or that the real one lacks, and can choose the wrong order."], "caution": "The crystal's structure or ground state is in some doubt; see the notes after the results.", "values": {"mean_charges_e": {"Fe": -1.38, "Rh": -2.24, "Al": 1.67}, "charges_of_unlike_sites_e": {"Al1": 1.39, "Al2": 1.8}, "mean_basin_volumes_Å3": {"Fe": 17.6, "Rh": 21.7, "Al": 6.7}}, "structure": {"cell": {"a": 2.903, "c": 9.123}, "sites": [["Fe", "2g", 0, 0, 0.3341], ["Rh", "1a", 0, 0, 0], ["Al", "1d", 0.5, 0.5, 0.5], ["Al", "2h", 0.5, 0.5, 0.1683]], "relaxed_in": "r²SCAN", "starting_structure": "a calculated one from the Open Quantum Materials Database"}, "ground_state": {"method": "r²SCAN", "program": "our DFT code", "energy_above_hull_meV_per_atom": 47, "magnetic_order": "antiferromagnetic"}, "notes_on_the_results": {"notes": ["The remaining notes are on the crystal's structure and ground state.", "In its magnetic order, a distortion strains the crystal by up to 2.3%, which is averaged out in the structure that is given."]}, "run_times": {"this_property": ["Our DFT code, r²SCAN single point with Bader charges (12 atoms, 576 k-points, spin-polarised): 48 s on 16 vCPUs (AMD EPYC)."]}}